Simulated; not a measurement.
{"formula": "LuBi2O4Br", "space_group": "P4/mmm", "property": "Bader charges", "method": {"name": "r²SCAN, with Bader's analysis of the density", "program": "our DFT code", "known_error": "In our tests on over 100 crystals, our DFT code's and VASP's mean charges of an element differed by 0.01 e in the median, and by about 0.3 e at most, in perchlorates, where our DFT code's match a calculation with all the electrons."}, "notes": ["A Bader charge is not an oxidation state: in a salt it's usually smaller, and in an alloy it also counts how the atoms share the space.", "Our own script averages the atoms' charges, and gives any maximum of the density on a bond between two like atoms of a non-metal or metalloid to those atoms.", "The values leave out spin–orbit coupling.", "The remaining notes are on the crystal's structure and ground state.", "The gap in r²SCAN is typically 20 to 30% too narrow, by our tests.", "With spin–orbit coupling a gap in r²SCAN is usually too narrow, so it needn't be nearer the real one than the gap without."], "structure": {"cell": {"a": 3.848, "c": 9.24}, "sites": [["Lu", "1a", 0, 0, 0], ["Bi", "2h", 0.5, 0.5, 0.2662], ["O", "4i", 0, 0.5, 0.1453], ["Br", "1b", 0, 0, 0.5]], "relaxed_in": "r²SCAN", "starting_structure": "a measured one from the Crystallography Open Database"}, "values": {"mean_charges_e": {"Lu": 2.27, "Bi": 1.86, "O": -1.32, "Br": -0.72}, "mean_basin_volumes_Å3": {"Lu": 11.7, "Bi": 20.0, "O": 13.1, "Br": 32.5}}, "ground_state": {"method": "r²SCAN", "program": "our DFT code", "energy_above_hull_meV_per_atom": 0, "magnetic_order": "none"}, "run_times": {"this_property": ["Our DFT code, r²SCAN single point with Bader charges (8 atoms, 294 k-points): 10 s on 4 vCPUs (AMD EPYC)."]}}